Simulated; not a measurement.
{"formula": "PbCuO2Cl", "space_group": "Cmcm", "property": "band gap", "method": {"name": "HSE06, without phonons or spin–orbit coupling, but for the values that name the coupling", "program": "dft", "known_error": "In our tests on 80 compounds of Cu or Ag, HSE06 missed the measured gap by 0.35 eV on average, and was usually too narrow."}, "notes": ["HSE06's band edges were sought on its k-mesh, at points where the ground state's bands lie at or near their edges, and where its own levels pointed to a narrower gap. So a place that symmetry doesn't fix is usually taken from those bands, and is only rough.", "The change that spin–orbit coupling makes to the gap is from HSE06 made self-consistent with it.", "In our tests on five halides of Tl or Pb, HSE06's gap with the coupling was 0.4 to 1.0 eV narrower than the measured one.", "Coordinates of k are in the reciprocal axes of the conventional cell.", "The remaining notes are on the crystal's structure and ground state.", "r²SCAN binds monovalent Cu in oxides too weakly against divalent Cu and the metal, by about 0.1 eV for each Cu atom in our test against measurement. So it makes Cu₂O unstable against CuO and Cu, though the real one is stable."], "structure": {"cell": {"a": 5.479, "b": 12.287, "c": 5.309}, "sites": [["Pb", "4c", 0, 0.1283, 0.25], ["Cu", "4c", 0, 0.4909, 0.25], ["O", "8e", 0.2729, 0, 0], ["Cl", "4c", 0, 0.7497, 0.25]], "relaxed_in": "r²SCAN", "starting_structure": "a calculated one from the Alexandria database"}, "values": {"band_gap_eV": 1.83, "gap_type": "indirect", "valence_top_at": "near k = (0.53, 0.17, 0)", "conduction_bottom_at": "near k = (0.39, 1, 0.35)", "least_direct_gap_eV": 2.03, "least_direct_gap_at": "near k = (0.53, 0.03, 0.11)", "band_gap_with_spin_orbit_eV": 1.75, "least_direct_gap_with_spin_orbit_eV": 1.97}, "ground_state": {"method": "r²SCAN", "program": "dft", "energy_above_hull_meV_per_atom": 23, "band_gap_eV": 0.77, "band_gap_with_spin_orbit_eV": 0.74, "magnetic_order": "none"}, "run_times": {"this_property": ["HSE06 single point with band energies, 2 runs (10 atoms): 6 s (24 k-points, bands at 4 k-points) and 13 s (90 k-points, bands at 7 k-points) on 16 vCPUs (AMD EPYC).", "HSE06+SOC single point with band energies (10 atoms, 24 k-points, bands at 4 k-points): 32 s on 16 vCPUs (AMD EPYC).", "Together these used 14 vCPU-minutes."]}}